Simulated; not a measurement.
{"formula": "Zn2MnO4", "space_group": "P4_322", "property": "refractive index and optical absorption", "method": {"name": "r²SCAN+U by independent particles, moved to HSE06's gap, without excitons, local fields, phonons or spin–orbit coupling", "program": "dft", "known_error": "We have no test on magnets, and in our tests on 54 other crystals with direct gaps over 1.2 eV, it missed the refractive index measured below the gap by 3% on average."}, "notes": ["In a magnet one shift for all transitions is crude, and those within an ion's own shell, which colour many such crystals, are missing.", "The onsets share the error of HSE06's gap. In our tests on 44 magnetic insulators of 3d metals, HSE06 missed the measured gap, mostly an edge of absorption, by 0.7 eV on average, and was usually too wide.", "The remaining notes are on the crystal's structure and ground state.", "In our tests on oxides, the gap in r²SCAN with a U missed measured ones by 0.5 eV on average, and was about as often too wide as too narrow.", "r²SCAN+U can choose the wrong magnetic order, or give one to a crystal that really has none."], "values": {"refractive_index_at_long_wavelengths": 2.24, "electronic_permittivity": 5.01, "refractive_index_at_589_nm": 2.35, "refractive_index_at_589_nm_by_polarisation": {"across c": 2.35, "along c": 2.33}, "birefringence_at_long_wavelengths": 0.021, "birefringence_at_589_nm": 0.025, "abbe_number": 15, "onset_of_direct_absorption_at_1_per_μm_eV": 3.39, "onset_above_band_gap_eV": 0.1, "onset_of_direct_absorption_at_10_per_μm_eV": 3.79, "direct_absorption_at_589_nm_per_μm": 0, "efficiency_of_an_ideal_solar_cell_0.5_μm_thick_by_direct_absorption_percent": 1.8}, "structure": {"cell": {"a": 5.926, "c": 8.234}, "sites": [["Zn", "4a", 0, 0.2451, 0], ["Zn", "4c", 0.25, 0.25, 0.625], ["Mn", "4b", 0.5, 0.2523, 0], ["O", "8d", 0.0318, 0.271, 0.2522], ["O", "8d", 0.2686, 0.4833, 0.0185]], "relaxed_in": "r²SCAN+U (U = 1.7 eV on Mn)", "starting_structure": "a guess, made by putting other elements into another crystal's structure, and relaxing or resizing it with learned potentials"}, "ground_state": {"method": "r²SCAN+U", "program": "dft", "energy_above_hull_meV_per_atom": 0, "magnetic_order": "antiferromagnetic"}, "notes_on_the_results": {"notes": ["Every transition is moved up by 1.33 eV, which makes the least direct gap 3.35 eV, as in HSE06. The band gap in HSE06 is 3.29 eV, and without phonons nothing is absorbed between the two.", "The transition across r²SCAN+U's least direct gap is weak: its Kane energy 2|p|²/m is 0.02 eV, as a mean over polarisations (0.01 across c and 0.05 along c). That is summed over the 3 transitions within about 0.03 eV of the lowest. The first transition at that point whose mean Kane energy is 1 eV or more lies 1.60 eV higher.", "The polarisations' onsets lie close together: their spread, from where one reaches 1 per μm to where all do, is 0.04 eV.", "Up to 10 eV, the mean ε₂, smoothed by 0.1 eV, has peaks of 6.5 at 5.1 eV and 6.5 at 6.0 eV."]}, "run_times": {"this_property": ["HSE06 single point with band energies (56 atoms, 8 k-points, bands at 4 k-points, spin-polarised): 84 s on 32 vCPUs (AMD EPYC).", "r²SCAN+U single point with independent-particle optics (56 atoms, 96 k-points, 48-point k-mesh for the optics, 430 bands, k·p interpolation between the k-points, spin-polarised): 4.1 min on 16 vCPUs (AMD EPYC).", "r²SCAN+U single point with independent-particle optics (56 atoms, 96 k-points, 1 k-point for the optics, 113 empty bands, spin-polarised): 3.1 min on 16 vCPUs (AMD EPYC).", "Together these used 2.7 vCPU-hours."]}}